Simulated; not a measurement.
{"formula": "SbO2", "space_group": "Pna2_1", "property": "relaxed structure and ground state", "method": {"name": "r²SCAN", "program": "VASP 6.6.1", "in_general": "The crystal is relaxed with density functional theory in VASP, a plane-wave PAW code, using r²SCAN, a meta-GGA functional, with spin. DFT starts from a learned potential's guess (PET-MAD or PET-OMat) where that lies near the starting structure, and from the starting structure too where the guess goes far. A few collinear magnetic orders are tried wherever a moment survives, and the relaxation keeps the starting symmetry unless such an order lowers it. All this is at 0 K, for perfectly ordered crystals, without zero-point energy, spin–orbit coupling, a Hubbard U or long-range dispersion forces. VASP gives the energies, forces and stresses, and our own optimiser moves the atoms and the cell, with the stress corrected for the finite cutoff.", "caveats": ["This is the usual orthorhombic Sb₂O₄. An early report has it as cubic."]}, "values": {"volume_Å3_per_atom": 13.09, "density_g_per_cm3": 6.5, "formation_energy_eV_per_atom": -1.488, "cohesive_energy_eV_per_atom": 4.2, "band_gap_eV": 2.59, "least_direct_gap_eV": 2.61, "magnetic_order": "none"}, "structure": {"cell": {"a": 5.465, "b": 4.844, "c": 11.861}, "sites": [["Sb", "4a", 0.0227, 0.0376, 0], ["Sb", "4a", 0.1304, 0.5011, 0.2485], ["O", "4a", 0.0773, 0.8009, 0.8053], ["O", "4a", 0.1504, 0.6659, 0.4063], ["O", "4a", 0.1535, 0.2973, 0.6922], ["O", "4a", 0.1813, 0.3402, 0.0941]], "relaxed_in": "r²SCAN", "starting_structure": "a measured one from the Crystallography Open Database", "before_relaxation": {"space_group": "Pna2_1", "cell": {"a": 5.434, "b": 4.809, "c": 11.779}, "sites": [["Sb", "4a", 0.0225, 0.0358, 0], ["Sb", "4a", 0.1273, 0.5008, 0.2483], ["O", "4a", 0.0822, 0.7979, 0.8052], ["O", "4a", 0.1482, 0.668, 0.4076], ["O", "4a", 0.1512, 0.2946, 0.6912], ["O", "4a", 0.1825, 0.3428, 0.0952]]}}, "measured": ["Measured at an unlisted temperature: a = 5.434 Å, b = 4.809 Å and c = 11.779 Å (Amador et al., Inorganic Chemistry, 1988; COD 9012516). The relaxed volume is 2.0% larger. In the measured cell, the relaxed fractional coordinates put every atom within 0.03 Å of its measured place."], "notes_on_the_results": {"notes": ["Relaxed SbO₂: space group Pna2_1, 24 atoms in the primitive cell, 13.09 Å³ per atom, 6.50 g/cm³", "Neighbours: Sb1 has 5 O (4 at 2.04 to 2.25 and 1 at 2.60 Å) [1 more O at 2.96 Å]. Sb2 has 6 O at 1.95 to 2.04 Å [SbO₆ octahedron, angles 81 to 99°]. O1 has 3 Sb (1 at 1.97, 1 at 1.99 and 1 at 2.60 Å, the nearest two 135° apart). O2 has 3 Sb (1 at 2.04, 1 at 2.05 and 1 at 2.19 Å). O3 has 2 Sb at 1.95 and 1.98 Å (136° apart). O4 has 3 Sb (1 at 2.01, 1 at 2.04 and 1 at 2.25 Å). The shortest Sb–Sb distance is 3.42 Å.", "Formation energy: −1.488 eV per atom, from rhombohedral Sb (space group R-3m) and O₂ molecules.", "Cohesive energy: 4.20 eV per atom, from free atoms. The elements' own are Sb 2.53, O 2.81.", "Magnetism: no moments survive from a start with parallel spins.", "Band gap (r²SCAN): 2.59 eV, indirect, from Γ to a point near k = (0, 0, 0.35). At their nearest, the two edges' k-points lie 0.19 Å⁻¹ apart. The least direct gap is 2.61 eV, at a point near k = (0, 0, 0.22). Here k is in the reciprocal axes of the conventional cell."]}, "run_times": {"this_calculation": ["VASP, r²SCAN single point (24 atoms, 18 k-points, spin-polarised, light settings): 12 min on 4 vCPUs (AMD EPYC).", "VASP, r²SCAN single point (24 atoms, 60 k-points): 3.6 min on 16 vCPUs (Intel Xeon).", "The learned potential PET-OMat, finite-difference Hessian to precondition DFT's relaxation (24 atoms): 10 s on 4 vCPUs (Intel Xeon).", "VASP, r²SCAN relaxation (24 atoms, 18 k-points, 3 steps): 4.9 min on 16 vCPUs (AMD EPYC).", "VASP, r²SCAN single point with band energies (24 atoms, 32 k-points, bands at 83 k-points): 13 min on 16 vCPUs (Intel Xeon).", "Together these used 6.6 vCPU-hours."]}}